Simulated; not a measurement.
{"formula": "HoMnO3", "space_group": "P6_3cm", "property": "relaxed structure and ground state", "method": {"name": "HSEsol", "program": "our DFT code", "in_general": "The crystal is relaxed with density functional theory in our DFT code, a plane-wave PAW code, using HSEsol, a hybrid of PBEsol with a quarter of exact exchange at short range, with spin. DFT starts from a learned potential's guess (PET-MAD or PET-OMat) where that lies near the starting structure, and from the starting structure too where the guess goes far. A few collinear magnetic orders are tried wherever a moment survives, and the relaxation keeps the starting symmetry unless such an order lowers it. All this is at 0 K, for perfectly ordered crystals, without zero-point energy, spin–orbit coupling, a Hubbard U or long-range dispersion forces. Here r²SCAN relaxes each crystal first and searches its magnetic orders. HSEsol then relaxes it again on a coarser k-mesh, and its energy is corrected to the usual mesh by the change that r²SCAN shows between the two. In HSE06, where we tested it, that leaves an error of about 2 meV per atom in an insulator, and up to 20 in a metal. Where both functionals give a crystal no moments and a gap of over 0.15 eV, and r²SCAN shows that the coarser mesh displaces its structure, that is corrected in the same way.", "caveats": ["Holding 4f in the core can leave false steps in formation energy against La and Lu, which keep it in the valence. We haven't measured them in HSEsol. A frozen 4f shell overstates the lanthanides' contraction. In our r²SCAN tests against measured cells, insulators' volumes were typically 2% too large with Pr or Nd and 1 to 2% too small with Dy to Tm, against 0.5% too large with Y, La or Lu.", "HSEsol keeps HSE06's screening length, which HSE06's authors chose partly by its agreement with 13 solids' measured band gaps, and this crystal may have been among them.", "Our PAW files hold the 4f electrons of Ho in the core, as those of a trivalent ion, so its 4f moments and levels are left out unless a method treats that shell by name."]}, "notes": ["Ho is calculated as trivalent, with its 4f electrons held in the core, so their moment and levels are left out. Its PAW file is pslibrary's, regenerated by Quantum ESPRESSO 7.5's atomic code with an added f projector that was set by agreement with VASP.", "Holding 4f in the core can leave false steps in formation energy against La and Lu, which keep it in the valence. We haven't measured them in HSEsol. A frozen 4f shell overstates the lanthanides' contraction. In our r²SCAN tests against measured cells, insulators' volumes were typically 2% too large with Pr or Nd and 1 to 2% too small with Dy to Tm, against 0.5% too large with Y, La or Lu."], "values": {"volume_Å3_per_atom": 11.88, "density_g_per_cm3": 7.49, "formation_energy_eV_per_atom": -2.993, "band_gap_eV": 2.64, "least_direct_gap_eV": 2.64, "magnetic_order_without_4f_moments": "ferrimagnetic", "net_spin_moment_without_4f_moments_μB_per_formula_unit": 1.33, "largest_atomic_spin_moment_without_4f_moments_μB": 3.2}, "structure": {"cell": {"a": 6.037, "c": 11.291}, "sites": [["Ho", "2a", 0, 0, 0], ["Ho", "4b", "1/3", "2/3", 0.046], ["Mn", "6c", 0.3337, 0, 0.2763], ["O", "2a", 0, 0, 0.2997], ["O", "4b", "1/3", "2/3", 0.2563], ["O", "6c", 0.3053, 0, 0.1132], ["O", "6c", 0.3606, 0, 0.4392]], "relaxed_in": "HSEsol", "starting_structure": "a measured one from the Crystallography Open Database", "before_relaxation": {"space_group": "P6_3cm", "cell": {"a": 6.141, "c": 11.412}, "sites": [["Ho", "2a", 0, 0, 0], ["Ho", "4b", "1/3", "2/3", 0.0425], ["Mn", "6c", 0.3224, 0, 0.2731], ["O", "2a", 0, 0, 0.2968], ["O", "4b", "1/3", "2/3", 0.2561], ["O", "6c", 0.3054, 0, 0.1131], ["O", "6c", 0.3567, 0, 0.4405]]}}, "measured": ["Measured at an unlisted temperature: a = 6.141 Å and c = 11.412 Å (Muñoz et al., Chemistry of Materials 13, 1497, 2001; COD 4002323). The relaxed volume is 4.4% smaller. In the measured cell, the relaxed fractional coordinates put every atom within 0.08 Å of its measured place."], "notes_on_the_results": {"notes": ["Relaxed HoMnO₃: space group P6_3cm, 30 atoms in the primitive cell, 11.88 Å³ per atom, 7.49 g/cm³", "Neighbours: Ho1 and Ho2 have 7 O at 2.24 to 2.37 Å. Mn has 5 O (2 at 1.85, 2 at 2.02 and 1 at 2.03 Å) [MnO₅ trigonal bipyramid]. O1 and O2 have 3 Mn at 2.02 to 2.03 Å and 1 Ho at 2.26 to 2.37 Å. O3 and O4 have 1 Mn at 1.85 Å and 3 Ho at 2.24 to 2.28 Å. The shortest Ho–Mn distance is 3.23 Å, Mn–Mn 3.48 Å and Ho–Ho 3.49 Å.", "Formation energy: −2.993 eV per atom, from hcp Ho (space group P6_3/mmc, with weak ferromagnetic 5d moments in HSEsol), antiferromagnetic δ-Mn (space group Im-3m, not its usual form) and O₂ molecules.", "Magnetism: undecided, since the lowest states are too close to rank with confidence. One has opposed spins and no net moment, and the results here are for another, which is ferrimagnetic, with a net moment of 1.33 μB per formula unit (μ₀M = 0.262 T). That doubt is from r²SCAN's search. Spins are opposed in 2/3 of the Mn–Mn pairs at 3.49 Å. The moments within atomic spheres, whose radii are about 0.4 of each atom's shortest bond and so grow with it, are Mn 3.20 and −3.16 μB. Ho's 4f moment is left out, since its 4f electrons are held in the core. r²SCAN searched the magnetic orders from 13 collinear starts, and its best with opposed spins was then relaxed in HSEsol, as were parallel spins. In HSEsol it lies 55 meV per Mn below them. On HSEsol's own k-mesh, which can miss the band edges, the parallel state's gap is 1.12 eV, against this one's 2.64. In r²SCAN itself, the best order with opposed spins lies 46 meV per Mn below parallel spins. The parallel state has little or no gap there.", "r²SCAN had relaxed the crystal to 12.18 Å³ per atom.", "Band gap (HSEsol): 2.64 eV, direct, at Γ. Both edges belong to the majority spin. On this structure r²SCAN's gap is 1.06 eV, and direct."], "on_the_method": {"caveats": ["Its ground state is ferrimagnetic by opposed spins, unequal in size or number, on sites that are all alike in the starting structure."]}}, "run_times": {"this_calculation": ["The learned potential PET-OMat, first guess at the structure, which DFT may not use (30 atoms): 8 s on 4 vCPUs (AMD EPYC).", "Our DFT code, r²SCAN single point, 3 runs (30 atoms, spin-polarised): from 19 s (18 k-points) to 39 s (32 k-points) on 4 vCPUs, summing to 80 s.", "Our DFT code, r²SCAN single point, 23 runs (spin-polarised): from 9 s (30 atoms, 75 k-points, light settings) to 3.5 min (60 atoms, 72 k-points) on 16 vCPUs, summing to 21 min.", "Our DFT code, r²SCAN relaxation, 4 runs (spin-polarised): from 51 s (30 atoms, 144 k-points, 5 steps) to 1.8 min (60 atoms, 45 k-points, 6 steps) on 16 vCPUs, summing to 4.9 min.", "Our DFT code, HSEsol single point, 5 runs (30 atoms, spin-polarised): from 3.3 min to 7.6 min (both of those: 18 k-points) on 16 vCPUs, summing to 23 min.", "Our DFT code, PBEsol+U single point, 4 runs (30 atoms, spin-polarised): from 24 s to 27 s (both of those: 12 k-points) on 4 vCPUs (AMD EPYC), summing to 1.7 min.", "Our DFT code, PBEsol+U search for the lowest filling of the orbitals, 2 runs (30 atoms, spin-polarised, light settings): 19 s (12 k-points) and 37 s (18 k-points) on 4 vCPUs (AMD EPYC).", "Our DFT code, HSEsol relaxation, 2 runs (30 atoms, 18 k-points, spin-polarised): 9.3 min (6 steps) and 43 min (5 steps) on 16 vCPUs.", "Our DFT code, r²SCAN single point with band energies, 2 runs (30 atoms, 108 k-points, spin-polarised): 31 s (bands at 4 k-points) and 72 s (bands at 57 k-points) on 16 vCPUs.", "Together these used 28 vCPU-hours."]}}